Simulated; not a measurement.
{"formula": "YSc4Zn5", "space_group": "P4/mmm", "property": "relaxed structure and formation energy", "method": {"name": "r²SCAN", "program": "dft", "known_error": "On alloys and other crystals with few anions or none in our tests, it missed measured formation enthalpies by 0.05 eV per atom and volumes by 1.5% on average. Its competing phases and elements may have used any of our builds. Put on one zero, their energies agreed within 0.13 meV per atom in nine of ten, but about one magnetic run in fifty ended in another state."}, "notes": ["A learned potential took the relaxation's first steps, and DFT finished it. No distortion of lower symmetry was looked for, except any that an order of spins or orbitals brings, so the crystal may be unstable against one.", "The hull is built from a list of measured and predicted phases of these elements, in the same method. Most of those were relaxed by a learned potential and then loosely by DFT, which in a few left the potential's cell as it was.", "In our tests the cohesive energies of 22 transition metals missed by 0.4 eV per atom on average, and a compound carries its elements' errors in proportion.", "The states at the Fermi level are averaged over about 0.1 eV.", "A label such as Sc1 counts that element's sites, in the structure's order.", "The formation energy is relative to hcp Y (ferromagnetic in r²SCAN, unlike the real metal; the moments lower that metal by about 40 meV per Y atom), hcp Sc (ferromagnetic in r²SCAN, unlike the real metal; the moments lower that metal by about 40 meV per Sc atom) and hcp Zn.", "Our list of phases has no other structure of this formula, so none was compared."], "values": {"formation_energy_eV_per_atom": -0.396, "energy_above_hull_meV_per_atom": 7, "cohesive_energy_eV_per_atom": 3.16, "band_gap_eV": 0.0, "states_at_fermi_level_per_eV_per_atom": 0.79, "unenhanced_sommerfeld_coefficient_mJ_per_K2_per_mol_of_atoms": 1.87, "density_g_per_cm3": 5.13, "volume_Å3_per_atom": 19.27, "magnetic_order": "none", "dimensions_of_bonding": 3, "is_polar": false, "nearest_neighbours_Å": {"Sc–Zn": 2.86, "Y–Zn": 3.08}, "neighbours": {"Y": "8 Zn at 3.08 Å, 4 Y at 3.38 Å and 2 Sc at 3.52 Å", "Sc1": "8 Zn (4 at 2.86 and 4 at 2.89 Å), 5 Sc (1 at 3.28 and 4 at 3.38 Å) and 1 Y at 3.52 Å", "Sc2": "8 Zn at 2.90 Å and 6 Sc (2 at 3.28 and 4 at 3.38 Å)", "Zn1": "8 Sc at 2.90 Å and 6 Zn (2 at 3.30 and 4 at 3.38 Å)", "Zn2": "4 Sc at 2.86 Å, 4 Y at 3.08 Å and 1 Zn at 3.21 Å", "Zn3": "8 Sc (4 at 2.89 and 4 at 2.90 Å) and 6 Zn (1 at 3.21, 1 at 3.30 and 4 at 3.38 Å)"}, "lowest_mixture_of_other_formulas": [{"formula": "ScZn", "space_group": "Pm-3m", "share_of_atoms": 0.8, "formation_energy_eV_per_atom": -0.407, "structure_is_from": "the Materials Project"}, {"formula": "YZn", "space_group": "Pm-3m", "share_of_atoms": 0.2, "formation_energy_eV_per_atom": -0.385, "structure_is_from": "the Materials Project"}], "energy_above_that_mixture_meV_per_atom": 7}, "structure": {"cell": {"a": 3.378, "c": 16.885}, "sites": [["Y", "1a", 0, 0, 0], ["Sc", "2g", 0, 0, 0.2082], ["Sc", "2g", 0, 0, 0.4027], ["Zn", "1d", 0.5, 0.5, 0.5], ["Zn", "2h", 0.5, 0.5, 0.1147], ["Zn", "2h", 0.5, 0.5, 0.3048]], "relaxed_in": "r²SCAN", "before_relaxation": {"source": "a calculated one from the Alexandria database", "space_group": "P4/mmm", "cell": {"a": 3.394, "c": 17.012}, "sites": [["Y", "1a", 0, 0, 0], ["Sc", "2g", 0, 0, 0.2081], ["Sc", "2g", 0, 0, 0.4029], ["Zn", "1d", 0.5, 0.5, 0.5], ["Zn", "2h", 0.5, 0.5, 0.1142], ["Zn", "2h", 0.5, 0.5, 0.3049]]}}, "notes_on_the_results": {"notes": ["The relaxed crystal is itself among the listed phases, one from Alexandria.", "No lower state came from starting with parallel spins."]}, "run_times": {"relaxation_and_ground_state": ["The learned potential PET-MAD, first guess at the structure, which DFT may not use (10 atoms): 14 s on 4 vCPUs (AMD EPYC).", "r²SCAN single point, 5 runs (10 atoms): from 12 s (256 k-points, light settings) to 29 s (256 k-points, spin-polarised, light settings) on 4 vCPUs (AMD EPYC), summing to 96 s.", "r²SCAN relaxation, 2 runs (10 atoms, 4 steps): 7 s (256 k-points) and 11 s (484 k-points) on 16 vCPUs (AMD EPYC).", "r²SCAN single point with band energies (10 atoms, 256 k-points, bands at 141 k-points): 6 s on 16 vCPUs (AMD EPYC).", "Together these used 14 vCPU-minutes."]}}